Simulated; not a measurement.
{"formula": "BaAl4O7", "space_group": "Pnma", "property": "phonon spectrum", "method": {"name": "harmonic phonons by finite displacements in r²SCAN", "program": "The DFT code for the forces and phonopy 4.13 for the interpolation, with our own scripts for the force constants and sums", "known_error": "In our tests of r²SCAN on insulators without moments, the highest optical frequency at Γ, without any longitudinal shift, was typically 1.3% from the measured one (91 crystals) and the entropy at 298 K 1.2% (62), with nine in ten within about 6 and 4%, but one soft polar mode was 30% too low."}, "notes": ["The force constants are from frozen waves at 12 distinct wavevectors, on a superlattice that is at least 19 Å across.", "The LO–TO splitting is from Born charges and ε∞ found by perturbation theory with r²SCAN.", "The optical frequencies at Γ are without the shift of the longitudinal modes.", "The sums over the modes are given whether or not the crystal survives to each temperature, and leave out anharmonicity and thermal expansion.", "An instability between the calculated wavevectors could be missed, as could a weak one to a uniform strain.", "The Debye temperature is that of a Debye spectrum with the same mean frequency, and can lie far from the usual one, which rests on the sound waves.", "The dispersion's lines are in the reciprocal axes of the conventional cell, and run from Γ up to the wave that doubles the primitive cell. A point with * is interpolated, which is least sure for the lowest branches, and can make a real mode imaginary. At ζ = 0 the longitudinal modes have their shift for that direction. Only the lowest and the highest modes are listed, and … stands for the rest.", "Wavevectors q are in the reciprocal axes of the conventional cell.", "The remaining notes are on the crystal's structure and ground state.", "The gap in r²SCAN is typically 20 to 30% too narrow, by our tests."], "caution": "The crystal's structure or ground state is in some doubt; see the notes after the results.", "values": {"has_imaginary_modes": false, "highest_frequency_cm-1": 985, "optical_frequencies_at_gamma_cm-1": [43, 45, 49, 54, 56, 59, 62, 64, 69, 72, 80, 80, 86, 88, 95, 99, 101, 114, 122, 134, 135, 137, 139, 150, 151, 160, 168, 168, 173, 184, 193, 199, 201, 210, 212, 218, 225, 240, 241, 250, 255, 258, 261, 267, 268, 279, 285, 286, 289, 290, 293, 293, 299, 307, 323, 324, 330, 341, 343, 350, 350, 353, 357, 365, 367, 369, 373, 377, 387, 396, 398, 408, 416, 422, 425, 429, 436, 452, 463, 464, 468, 495, 499, 525, 539, 569, 574, 585, 589, 595, 601, 602, 604, 625, 629, 630, 630, 654, 658, 672, 687, 690, 692, 717, 725, 726, 731, 736, 740, 742, 753, 757, 758, 758, 761, 764, 767, 768, 783, 787, 823, 842, 845, 853, 862, 867, 870, 874, 880, 881, 883, 887, 890, 892, 894, 901, 908, 933, 934, 956, 974], "highest_longitudinal_frequency_at_gamma_cm-1": 985, "frequencies_at_zone_boundary_cm-1": {"q = (0, 1/2, 0)": [31, 31, 36, 36, 46, 46, 53, 53, 61, 61, 69, 69, 70, 70, 79, 79, 90, 90, 112, 112, 123, 123, 137, 137, 144, 144, 148, 148, 161, 161, 168, 168, 187, 187, 200, 200, 208, 208, 220, 220, 243, 243, 256, 256, 259, 259, 267, 267, 274, 274, 287, 287, 296, 296, 310, 310, 325, 325, 325, 325, 335, 335, 345, 345, 357, 357, 359, 359, 371, 371, 389, 389, 392, 392, 420, 420, 428, 428, 442, 442, 453, 453, 459, 459, 497, 497, 532, 532, 581, 581, 586, 586, 594, 594, 601, 601, 623, 623, 635, 635, 668, 668, 681, 681, 687, 687, 719, 719, 731, 731, 735, 735, 756, 756, 758, 758, 762, 762, 762, 762, 782, 782, 802, 802, 853, 853, 857, 857, 861, 861, 882, 882, 883, 883, 889, 889, 894, 894, 922, 922, 946, 946, 978, 978], "q = (1/2, 0, 0)": [42, 42, 44, 44, 47, 47, 59, 59, 73, 73, 76, 76, 79, 79, 86, 86, 99, 99, 112, 112, 120, 120, 133, 133, 138, 138, 140, 140, 153, 153, 154, 154, 194, 194, 201, 201, 206, 206, 224, 224, 234, 234, 263, 263, 264, 264, 269, 269, 279, 279, 281, 281, 288, 288, 299, 299, 314, 314, 320, 320, 340, 340, 352, 352, 363, 363, 376, 376, 385, 385, 400, 400, 402, 402, 409, 409, 414, 414, 424, 424, 464, 464, 465, 465, 514, 514, 517, 517, 573, 573, 573, 573, 605, 605, 605, 605, 618, 618, 631, 631, 658, 658, 684, 684, 705, 705, 714, 714, 727, 727, 737, 737, 753, 753, 759, 759, 760, 760, 775, 775, 780, 780, 815, 815, 841, 841, 866, 866, 867, 867, 879, 879, 886, 886, 890, 890, 904, 904, 910, 910, 935, 935, 968, 968], "q = (1/2, 1/2, 0)": [45, 45, 45, 45, 57, 57, 57, 57, 74, 74, 74, 74, 79, 79, 79, 79, 99, 99, 99, 99, 129, 129, 129, 129, 136, 136, 136, 136, 169, 169, 169, 169, 190, 190, 190, 190, 209, 209, 209, 209, 246, 246, 246, 246, 271, 271, 271, 271, 276, 276, 276, 276, 304, 304, 304, 304, 321, 321, 321, 321, 341, 341, 341, 341, 358, 358, 358, 358, 393, 393, 393, 393, 408, 408, 408, 408, 431, 431, 431, 431, 456, 456, 456, 456, 515, 515, 515, 515, 576, 576, 576, 576, 606, 606, 606, 606, 618, 618, 618, 618, 675, 675, 675, 675, 709, 709, 709, 709, 731, 731, 731, 731, 758, 758, 758, 758, 769, 769, 769, 769, 791, 791, 791, 791, 853, 853, 853, 853, 875, 875, 875, 875, 884, 884, 884, 884, 911, 911, 911, 911, 954, 954, 954, 954], "q = (1/2, 0, 1/2)": [46, 46, 50, 50, 62, 62, 65, 65, 67, 67, 68, 68, 97, 97, 99, 99, 101, 101, 117, 117, 130, 130, 143, 143, 150, 150, 164, 164, 183, 183, 189, 189, 200, 200, 200, 200, 219, 219, 226, 226, 234, 234, 237, 237, 264, 264, 268, 268, 268, 268, 274, 274, 284, 284, 285, 285, 301, 301, 326, 326, 328, 328, 338, 338, 338, 338, 342, 342, 358, 358, 366, 366, 369, 369, 388, 388, 409, 409, 414, 414, 476, 476, 494, 494, 505, 505, 508, 508, 579, 579, 587, 587, 591, 591, 607, 607, 657, 657, 666, 666, 682, 682, 704, 704, 716, 716, 722, 722, 730, 730, 732, 732, 741, 741, 745, 745, 780, 780, 786, 786, 789, 789, 812, 812, 861, 861, 862, 862, 877, 877, 883, 883, 892, 892, 894, 894, 905, 905, 909, 909, 919, 919, 931, 931], "q = (0, 0, 1/2)": [47, 47, 50, 50, 58, 58, 61, 61, 65, 65, 66, 66, 88, 88, 97, 97, 112, 112, 114, 114, 130, 130, 148, 148, 151, 151, 160, 160, 163, 163, 192, 192, 201, 201, 204, 204, 231, 231, 236, 236, 244, 244, 245, 245, 252, 252, 261, 261, 279, 279, 282, 282, 292, 292, 292, 292, 296, 296, 301, 301, 315, 315, 329, 329, 332, 332, 355, 355, 356, 356, 367, 367, 374, 374, 398, 398, 410, 410, 422, 422, 459, 459, 465, 465, 519, 519, 532, 532, 565, 565, 566, 566, 622, 622, 625, 625, 643, 643, 658, 658, 681, 681, 704, 704, 715, 715, 722, 722, 730, 730, 733, 733, 738, 738, 747, 747, 781, 781, 789, 789, 791, 791, 808, 808, 857, 857, 866, 866, 875, 875, 883, 883, 892, 892, 894, 894, 905, 905, 914, 914, 919, 919, 928, 928], "q = (0, 1/2, 1/2)": [48, 48, 50, 50, 54, 54, 61, 61, 62, 62, 74, 74, 92, 92, 101, 101, 111, 111, 121, 121, 122, 122, 129, 129, 153, 153, 159, 159, 178, 178, 181, 181, 204, 204, 210, 210, 225, 225, 235, 235, 245, 245, 251, 251, 255, 255, 256, 256, 279, 279, 284, 284, 291, 291, 292, 292, 298, 298, 298, 298, 309, 309, 330, 330, 343, 343, 350, 350, 358, 358, 365, 365, 378, 378, 397, 397, 409, 409, 420, 420, 458, 458, 463, 463, 520, 520, 541, 541, 555, 555, 571, 571, 620, 620, 631, 631, 639, 639, 648, 648, 692, 692, 708, 708, 711, 711, 718, 718, 732, 732, 733, 733, 739, 739, 745, 745, 783, 783, 788, 788, 797, 797, 800, 800, 863, 863, 867, 867, 869, 869, 886, 886, 890, 890, 891, 891, 903, 903, 919, 919, 920, 920, 925, 925], "q = (1/2, 1/2, 1/2)": [48, 48, 48, 48, 62, 62, 62, 62, 68, 68, 68, 68, 102, 102, 102, 102, 106, 106, 106, 106, 133, 133, 133, 133, 167, 167, 167, 167, 178, 178, 178, 178, 201, 201, 201, 201, 214, 214, 214, 214, 247, 247, 247, 247, 264, 264, 264, 264, 267, 267, 267, 267, 285, 285, 285, 285, 312, 312, 312, 312, 337, 337, 337, 337, 341, 341, 341, 341, 360, 360, 360, 360, 381, 381, 381, 381, 411, 411, 411, 411, 479, 479, 479, 479, 514, 514, 514, 514, 578, 578, 578, 578, 604, 604, 604, 604, 654, 654, 654, 654, 704, 704, 704, 704, 716, 716, 716, 716, 732, 732, 732, 732, 741, 741, 741, 741, 783, 783, 783, 783, 800, 800, 800, 800, 864, 864, 864, 864, 879, 879, 879, 879, 890, 890, 890, 890, 909, 909, 909, 909, 925, 925, 925, 925]}, "dispersion_cm-1": {"(ζ, 0, 0)": {"ζ = 0": [0, 0, 0, 43, 45, 50, 54, 56, 59, 62, 69, 72, 80, 80, 86, 88, 95, "…", 920, 933, 934, 956, 985], "ζ = 1/4*": [22, 27, 38, 45, 48, 49, 55, 58, 62, 66, 75, 75, 82, 82, 89, "…", 917, 934, 935, 959, 979], "ζ = 1/2": [42, 42, 44, 44, 47, 47, 59, 59, 73, 73, 76, 76, 79, 79, 86, 86, 99, 99, 112, 112, 120, 120, 133, 133, 138, 138, 140, 140, 153, 153, "…", 890, 890, 904, 904, 910, 910, 935, 935, 968, 968]}, "(0, ζ, 0)": {"ζ = 0": [0, 0, 0, 43, 45, 49, 54, 56, 59, 62, 64, 69, 75, 80, 80, 86, 88, "…", 933, 934, 956, 974, 981], "ζ = 1/4*": [17, 18, 28, 43, 44, 49, 54, 56, 58, 62, 63, 71, 71, 79, 80, "…", 931, 937, 953, 975, 980], "ζ = 1/2": [31, 31, 36, 36, 46, 46, 53, 53, 61, 61, 69, 69, 70, 70, 79, 79, 90, 90, 112, 112, 123, 123, 137, 137, 144, 144, 148, 148, 161, 161, "…", 889, 889, 894, 894, 922, 922, 946, 946, 978, 978]}, "(0, 0, ζ)": {"ζ = 0": [0, 0, 0, 43, 45, 49, 54, 59, 62, 64, 69, 72, 77, 80, 86, 88, 95, "…", 933, 934, 940, 961, 974], "ζ = 1/4": [44, 45, 46, 50, 54, 61, 64, 64, 65, 67, 68, 77, 79, 83, 96, "…", 924, 934, 935, 947, 948], "ζ = 1/2": [47, 47, 50, 50, 58, 58, 61, 61, 65, 65, 65, 65, 88, 88, 97, 97, 112, 112, 114, 114, 130, 130, 148, 148, 151, 151, 160, 160, 163, 163, "…", 894, 894, 905, 905, 914, 914, 919, 919, 928, 928]}}, "density_of_states": {"bin_width_cm-1": 50, "percent_of_modes": [2, 9, 7, 6, 6, 8, 7, 7, 4, 2, 3, 3, 4, 3, 7, 6, 2, 8, 4, 1]}, "mean_frequency_cm-1": 451, "mean_frequency_by_element_cm-1": {"Ba": 67, "Al": 488, "O": 485}, "debye_temperature_of_the_mean_frequency_K": 865, "widest_gap_cm-1": 17, "branch_groups": [{"branches": 124, "range_cm-1": [0, 823], "kinetic_energy_percent": {"O": 56, "Al": 34}}, {"branches": 20, "range_cm-1": [840, 985], "kinetic_energy_percent": {"O": 74, "Al": 26}}], "zero_point_energy_meV_per_atom": 83.9, "vibrational_free_energy_meV_per_atom": {"50 K": 84, "100 K": 82, "200 K": 73, "298 K": 58, "600 K": -21, "1000 K": -178}, "vibrational_entropy_J_per_K_mol_atoms": {"50 K": 1.8, "100 K": 5.2, "200 K": 11.9, "298 K": 17.8, "600 K": 31.5, "1000 K": 43.3}, "isochoric_heat_capacity_J_per_K_mol_atoms": {"50 K": 3.2, "100 K": 6.9, "200 K": 12.7, "298 K": 16.7, "600 K": 22.0, "1000 K": 23.8}, "isochoric_specific_heat_at_298_K_J_per_g_K": 0.562, "mean_on_site_force_constant_N_per_m": {"Ba": 50, "Al": 478, "O": 295}, "rms_displacement_along_one_axis_at_298_K_Å": {"Ba": 0.126, "Al": 0.076, "O": 0.101}, "rms_displacement_along_one_axis_at_0_K_Å": {"Ba": 0.045, "Al": 0.045, "O": 0.06}, "rms_displacement_by_axis_at_298_K_Å": {"Ba": {"a": 0.133, "b": 0.115, "c": 0.128}, "Al": {"a": 0.077, "b": 0.076, "c": 0.076}, "O": {"a": 0.104, "b": 0.093, "c": 0.104}}}, "structure": {"cell": {"a": 10.264, "b": 12.891, "c": 4.898}, "sites": [["Ba", "4c", 0.1664, 0.25, 0.2266], ["Al", "8d", 0.0922, 0.6319, 0.2937], ["Al", "8d", 0.1569, 0.0016, 0.7997], ["O", "4c", 0.3384, 0.25, 0.7082], ["O", "8d", 0.0693, 0.1162, 0.8024], ["O", "8d", 0.1097, 0.6134, 0.6454], ["O", "8d", 0.1899, 0.5312, 0.1453]], "relaxed_in": "r²SCAN", "starting_structure": "a calculated one from the Materials Project"}, "ground_state": {"method": "r²SCAN", "program": "dft", "energy_above_hull_meV_per_atom": 40, "magnetic_order": "none"}, "notes_on_the_results": {"notes": ["The zone's boundary is listed only where a wave doubles the cell. The softest mode there has 66% of its kinetic energy on Ba, 18% on O and 16% on Al, and moves the atoms mostly along a. Ba moves furthest.", "The remaining notes are on the crystal's structure and ground state.", "The crystal's relaxation began in space group Pmc2_1 with 48 atoms in the primitive cell, and ended within 0.03 Å of the higher symmetry of space group Pnma.", "Another structure of this formula, one built by analogy with a form of SrAl₄O₇, in space group C2/c, lies 24 meV per atom below the crystal."]}, "run_times": {"this_property": ["r²SCAN single point, 242 runs: from 18 s (48 atoms, 32 k-points) to 2.2 min (96 atoms, 16 k-points) on 16 vCPUs, summing to 3.8 h.", "r²SCAN DFPT permittivity and Born charges with their ground state (48 atoms, 16 k-points, further k-points of its own for the field's response): 36 s on 16 vCPUs (AMD EPYC).", "phonopy, phonon spectrum and thermal properties from given force constants (48 atoms): 25 s on 4 vCPUs (Intel Xeon).", "phonopy, phonon density of states from given force constants (48 atoms): 4 s on 4 vCPUs (Intel Xeon).", "phonopy, phonon dispersion from given force constants (48 atoms): 4 s on 4 vCPUs (Intel Xeon).", "Together these used 61 vCPU-hours."]}}